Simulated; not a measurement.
{"formula": "YZrAu6", "space_group": "Pmm2", "property": "electric field gradients and quadrupole couplings", "method": {"name": "r²SCAN", "program": "dft", "known_error": "These runs use's own PAW data, which differ from the ground state's."}, "notes": ["The gradients are for atoms at rest. Vzz is the tensor's principal value of largest size. A coupling is the size of eQVzz/h, for the isotope's tabulated quadrupole moment Q (Stone, IAEA, INDC(NDS)-0833, 2021). A site's number counts its element's sites in the structure's order.", "Spin–orbit coupling is left out, which can move the gradients at and beside Au. In our tests it moved some heavy elements' by next to nothing, and Bi's in Bi₂Se₃ by over half."], "caution": "Some of these results are doubtful; see the notes after them.", "structure": {"cell": {"a": 4.911, "b": 6.189, "c": 5.004}, "sites": [["Y", "1a", 0, 0, 0], ["Zr", "1d", 0.5, 0.5, 0.3154], ["Au", "1b", 0, 0.5, 0.003], ["Au", "1c", 0.5, 0, 0.3339], ["Au", "2g", 0, 0.2656, 0.4969], ["Au", "2h", 0.5, 0.2556, 0.8221]], "relaxed_in": "r²SCAN", "starting_structure": "a calculated one from the Open Quantum Materials Database"}, "values": {"sites": {"Y": {"Vzz_1e21_V_per_m2": -1.64, "asymmetry": 0.22}, "Zr": {"Vzz_1e21_V_per_m2": -0.86, "asymmetry": 0.37, "isotope": "91Zr", "quadrupole_coupling_size_MHz": 3.64, "highest_NQR_line_MHz": 1.06}, "Au1": {"Vzz_1e21_V_per_m2": -10.1, "asymmetry": 0.52, "Vzz_axis": "along c", "isotope": "197Au", "quadrupole_coupling_size_MHz": 134, "highest_NQR_line_MHz": 69.9}, "Au2": {"Vzz_1e21_V_per_m2": 11.6, "asymmetry": 0.44, "Vzz_axis": "along a", "isotope": "197Au", "quadrupole_coupling_size_MHz": 153, "highest_NQR_line_MHz": 79.1}, "Au3": {"Vzz_1e21_V_per_m2": 5.97, "asymmetry": 0.74, "Vzz_axis": "at 82° to its shortest bond (to Au)", "isotope": "197Au", "quadrupole_coupling_size_MHz": 79.0, "highest_NQR_line_MHz": 43.0}, "Au4": {"Vzz_1e21_V_per_m2": 6.54, "asymmetry": 0.73, "Vzz_axis": "towards a neighbouring Au", "isotope": "197Au", "quadrupole_coupling_size_MHz": 86.5, "highest_NQR_line_MHz": 46.9}}}, "ground_state": {"method": "r²SCAN", "program": "dft", "energy_above_hull_meV_per_atom": 0, "magnetic_order": "none"}, "notes_on_the_results": {"notes": ["By Löwdin's projections in the DFT code, Au1's d orbitals hold 9.65 electrons, and dxy + dx²−y² − (dxz + dyz)/2 − dz² is −0.01, with z along the axis of Vzz; Au2's d orbitals hold 9.66 electrons, and dxy + dx²−y² − (dxz + dyz)/2 − dz² is −0.01, with z along the axis of Vzz; Au4's d orbitals hold 9.64 electrons, and dxy + dx²−y² − (dxz + dyz)/2 − dz² is −0.02, with z along the axis of Vzz. These counts move charge from anions to cations, so they compare only between sites with like neighbours, and to about 0.03 electron. A positive imbalance makes Vzz more positive, but uneven p orbitals, which aren't counted, often outweigh it.", "The gradient at Au1, Au2, Au3 and Au4 is less sure than the known error says. Those of linear gold(I) were 11 to 38% too small, and those of square-planar gold(III) up to 1.9 mm/s off, most of all where the measured one is near zero.", "At Y and Zr, a coarser mesh of k-points may change the gradient by up to a quarter, or by 0.04 × 10²¹ V/m² where it is small."]}, "run_times": {"this_property": ["r²SCAN single point with electric field gradients (8 atoms, 2,592 k-points): 2.3 min on 4 vCPUs (Intel Xeon).", "r²SCAN single point with electric field gradients on a coarser k-mesh as a check (8 atoms, 1,260 k-points): 2.3 min on 4 vCPUs (Intel Xeon).", "r²SCAN single point (8 atoms, 588 k-points): 57 s on 4 vCPUs (AMD EPYC).", "Together these used 22 vCPU-minutes."]}}